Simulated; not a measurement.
{"step": "MoH2Cp2* + H* → MoH2(Cp)* + CpH*", "abbreviations": {"CpH": "cyclopentadiene, C5H6", "Cp": "cyclopentadienyl, C5H5"}, "face": "β-Mo₂N(001)", "about": "Part of a network of reactions for the thermal atomic layer deposition of Mo2N on itself. The slab was cut from the crystal at rev-vdW-DF2's lattice (a = 4.244, c = 7.987 Å), and is 10.3 Å thick, with its lowest 67% of atoms held and Mo and N outermost. In rev-vdW-DF2 it had the lowest surface energy of 12 endings with the film's own formula, of 8 low-index faces that aren't polar, each in its smallest cell. In rev-vdW-DF2's tests of this slab with Cl, CO and an adatom, a finer k-mesh than the energies' moved an energy of adsorption by up to 0.03 eV (1.3%), a wider cell (where the site was the same) by 0.01 eV (0.4%), and more held layers by 0.01 eV (0.6%), where the percentages are of those energies' mean size. In rev-vdW-DF2 3.5% of the bulk crystal's phonon modes are imaginary, down to 125i cm⁻¹, so it may distort, though this slab didn't. By that functional's static energies this ending would take up more N wherever the film is stable, so a lone fragment here binds to a face that would probably be partly covered. Vibrations are taken on a rigid slab, so by the reduced mass the stretch of a bond to one of its N, other than H's, can be a quarter or more too low. The film is taken to be this form of the crystal, though it may grow in another, or be amorphous.", "method": "Plane-wave PAW DFT in our DFT code. rev-vdW-DF2 made the structures and vibrations, from starts that learned potentials proposed, and r²SCAN+rVV10, optB88-vdW and RPBE are single points on those structures. optB88-vdW is close kin to rev-vdW-DF2, so their agreement shows little, and RPBE has no dispersion, so it binds large fragments too weakly. A star marks what is adsorbed. Each fragment is alone in its cell on a clean face, where a film that grows is crowded and rough. Energies are electronic, with no zero-point energy unless they say so. The slab is Mo108N54, with its lowest 108 atoms held, in a cell of 1.62 nm² by 27.5 Å, with a dipole correction. Its k-mesh is 2×2 shifted for structures and 2×2 shifted for energies, which are extrapolated from a Gaussian smearing of 0.2 eV. Each energy had a search for lower electronic states. rev-vdW-DF2's also tested for a magnet, and the other methods have spin only where it found one. Wavenumbers are with the slab held still, so by the reduced mass the stretch of a bond to one of its atoms is too low, by up to about half where that atom is much the lighter. Reactants and products are each at their lowest found, and apart, from runs that aren't among those timed here. For a metal complex that any cycle doses, a whole silane, H2, O2, O3 and N2O, that is only among the forms in which it lands from the gas. Atoms count as bonded within 1.22 times the sum of their covalent radii plus 0.1 Å, and hollows of different stacking aren't told apart.", "search": "The learned potential PET-MAD began 32 scans, and refined the lowest, which it also tried at 24 other places. Another learned potential climbed from 32 copies of the lowest tops. DFT tried 1 of the lowest paths, and a lower one may exist. Moves between sites and conformers are taken to be faster than the step. One calculator jumped between all these structures, which is the likely cause of any warning on its trajectory's energy.", "known_errors": ["Against 15 barriers of small molecules on Ru, Rh, Ir and NiAl, derived from measurements (three are those of functionals that match molecular beams, one of them RPBE), the mean absolute error was 0.41 eV (46% of the mean size) in rev-vdW-DF2, 0.50 (55%) in r²SCAN+rVV10, 0.35 (39%) in optB88-vdW and 0.16 (18%) in RPBE. On average rev-vdW-DF2 put the 7 from the gas 0.56 eV (77%) too low, the 5 splittings on the surface 0.29 eV (31%) too low and the 3 recombinations 0.28 eV (22%) too high. In rev-vdW-DF2, 29 differences between them of over 0.2 eV (0.87 on average) were 58% off, and 86% had the right sign. So rev-vdW-DF2 missed our pass mark (0.2 eV and 25%, with differences under 50% off and 85% right in sign). RPBE met it. Trends between faces are barely tested. No measured case had a halogen, a precursor or a large ligand, or was on Mo or a silicide.", "In all 26 whole reactions that were checked against tabulated enthalpies (of metal halides, carbonyls and RuO₄), all four methods put the way from the gaseous precursor to the film too far uphill, by a mean 1.6 to 1.9 eV a molecule (47% to 57% of the mean size). Their spread doesn't show this error, and how it's shared among the steps is unknown.", "A random 162 steps were searched again on PET-MAD alone, about three times as hard and from another seed. In rev-vdW-DF2 its top was over 0.1 eV lower (about 14% of a typical barrier) in 24, and that much higher in 11. Only 10 of the lower ones were converged saddles that lead to the products, and those were at most 0.5 eV lower.", "As a test of the program alone, VASP made r²SCAN+rVV10 single points on the same structures for 1099 steps of smaller fragments without spin. Its barriers differed from our DFT code's by a mean 0.004 eV (0.6% of their mean size), and by at most 0.03."], "outcome": "The top is a saddle that was converged on DFT's forces, with a negative curvature along its mode. DFT relaxations from its two sides gave the structures before and after it. Those could stop at 0.05 eV/Å, so either may be a shelf and no true minimum. It's the highest point of a path of several stages, not all of which DFT followed.", "top_above_the_reactants_eV": {"rev-vdW-DF2": 1.49, "r²SCAN+rVV10": 1.49, "optB88-vdW": 1.45, "RPBE": 1.41, "range": "0.08 eV, 5% of their mean size (0.04 eV without RPBE)"}, "reaction_energy_eV": {"rev-vdW-DF2": -0.47, "r²SCAN+rVV10": -0.56, "optB88-vdW": -0.54, "RPBE": -0.76, "range": "0.29 eV, 50% of their mean size (0.09 eV without RPBE)", "signs": "agree"}, "rates": {"about": "By transition-state theory, at kT/h over the highest in free energy of the top and the two sides, with no tunnelling, diffusion or count of equivalent paths. Where two fragments meet, a constant is per site, and is to be multiplied by both coverages. The adsorbate's atoms vibrate harmonically on a rigid slab, with imaginary modes and those under 50 cm⁻¹ raised to that, which understates the entropy of what is loosely bound.", "°C": [200, 300, 400], "forward": {"rev-vdW-DF2_zero_point_change_to_the_top_eV": 0.05, "rev-vdW-DF2_prefactor_over_the_top_at_300_°C_per_s": "1.4e+13", "log10_rate_constant_per_s": {"rev-vdW-DF2": [-3.2, -0.3, 1.7], "r²SCAN+rVV10": [-3.3, -0.4, 1.6], "optB88-vdW": [-2.8, 0.0, 2.0], "RPBE": [-2.4, 0.3, 2.3], "range": [0.9, 0.7, 0.7], "range_without_RPBE": [0.5, 0.4, 0.4]}}, "backward": {"rev-vdW-DF2_zero_point_change_to_the_top_eV": -0.14, "rev-vdW-DF2_prefactor_over_the_top_at_300_°C_per_s": "1.6e+13", "log10_rate_constant_per_s": {"rev-vdW-DF2": [-6.3, -2.8, -0.4], "r²SCAN+rVV10": [-7.3, -3.6, -1.1], "optB88-vdW": [-6.6, -3.1, -0.6], "RPBE": [-8.5, -4.7, -1.9], "range": [2.2, 1.9, 1.5], "range_without_RPBE": [1.0, 0.8, 0.7]}}}, "in_rev-vdW-DF2": {"apart": {"MoH2Cp2*": "Mo to 4 Mo; C to 1 Mo (×2); C to 2 Mo (×2); H to 1 Mo (×2)", "H*": "H to 4 Mo", "MoH2(Cp)*": "Mo to 4 Mo; H to 1 Mo (×2)", "CpH*": "C to 2 Mo (×2); H to 1 Mo (×2); C to 1 Mo (×2)"}, "along_the_path": {"before": {"eV_against_the_top_on_the_structures_mesh": -1.08, "parting_Mo1–C4_Å": 2.53, "forming_C8–H24_Å": 2.68, "bonded": "Mo to 4 Mo; C to 1 Mo (×4); H to 1 Mo (×2); H to 4 Mo"}, "top": {"eV_against_the_top_on_the_structures_mesh": 0.0, "parting_Mo1–C4_Å": 2.46, "forming_C8–H24_Å": 1.4, "bonded": "Mo to 4 Mo; C to 1 Mo (×4); C to 2 Mo; H to 1 Mo (×2); H to 2 Mo"}, "after": {"eV_against_the_top_on_the_structures_mesh": -0.99, "parting_Mo1–C4_Å": 2.56, "forming_C8–H24_Å": 1.13, "bonded": "Mo to 4 Mo; C to 1 Mo (×4); H to 1 Mo (×3)"}}, "at_the_top": {"bonds_to_the_slab_Å": {"Mo1–Mo(s)": [2.88, 2.9, 2.92, 2.94], "C4–Mo(s)": [2.24], "C6–Mo(s)": [2.4, 2.54], "C8–Mo(s)": [2.63], "C10–Mo(s)": [2.67], "C12–Mo(s)": [2.69], "H22–Mo(s)": [1.91], "H23–Mo(s)": [1.92], "H24–Mo(s)": [1.79, 1.99]}, "own_bonds_Å": {"Mo1–C4": 2.46, "C2–C4": 1.47, "Mo1–H5": 1.99, "C4–H5": 1.15, "C4–C6": 1.5, "C6–C8": 1.49, "C2–C10": 1.37, "C8–C10": 1.48, "Mo1–C12": 2.32, "Mo1–C14": 2.3, "C12–C14": 1.43, "Mo1–C16": 2.28, "C14–C16": 1.43, "Mo1–C18": 2.28, "C16–C18": 1.44, "Mo1–C20": 2.31, "C12–C20": 1.43, "C18–C20": 1.43, "Mo1–H22": 1.83, "Mo1–H23": 1.83, "C8–H24": 1.4}, "bader_charge_e": -1.06, "bader_charges_e": {"Mo1": 0.95, "C2": -0.03, "C4": -0.29, "C6": -0.27, "C8": -0.13, "C10": -0.14, "C12": -0.21, "C14": -0.11, "C16": -0.14, "C18": -0.14, "C20": -0.11}, "work_function_eV": {"clean": 4.16, "with_it": 3.62}, "d_band_centre_of_the_bonded_atoms_when_clean_eV": -0.32, "largest_move_of_a_slab_atom_Å": 0.21, "wavenumbers_cm-1": "932i 64 81 101 104 124 137 152 170 197 215 238 315 332 352 372 477 559 562 571 679 692 711 713 725 774 778 791 792 809 819 833 852 861 880 884 904 921 968 985 988 1001 1032 1044 1062 1088 1103 1156 1194 1200 1229 1238 1255 1289 1319 1341 1343 1384 1396 1447 1458 1636 2423 2851 2888 2990 3102 3119 3135 3144 3151 3156", "structure_Å": "Mo1 0.00 0.00 1.82; C2 -3.05 1.44 2.39; H3 -2.44 2.29 2.70; C4 -2.45 0.15 2.00; H5 -1.72 -0.31 2.76; C6 -3.62 -0.74 1.68; H7 -3.60 -1.78 2.08; C8 -4.85 0.09 1.86; H9 -5.78 -0.37 2.24; C10 -4.42 1.41 2.34; H11 -5.09 2.21 2.65; C12 2.24 0.02 2.43; H13 3.19 0.03 1.86; C14 1.62 -1.14 2.99; H15 1.87 -2.16 2.75; C16 0.60 -0.71 3.90; H17 -0.03 -1.36 4.50; C18 0.59 0.73 3.90; H19 -0.06 1.36 4.50; C20 1.60 1.17 3.00; H21 1.84 2.20 2.76; H22 -0.36 1.79 1.64; H23 -0.40 -1.78 1.64; H24 -4.80 0.40 0.49; Mo(s) 2.09 0.01 -0.26; Mo(s) -2.10 0.01 -0.21; Mo(s) 0.05 -2.05 -0.20; Mo(s) 0.04 2.09 -0.20; Mo(s) -4.23 -2.04 -0.24; Mo(s) -6.35 0.01 -0.30; Mo(s) -4.27 2.19 -0.21"}}, "notes": ["Whatever has over nine atoms other than H is in a wider cell than the rest. Each energy is taken against its own cell's clean slab."], "notes_on_the_results": {"doubts": ["MoH2Cp2* has a ring that lies on the slab, and holds its Mo by only one carbon, so it's well on the way to splitting."]}, "run_times": ["a search for a fragment's poses with the learned potential PET-MAD (185 atoms): 2,723 s on 16 vCPUs (AMD EPYC).", "a search for a step's saddles with the learned potential PET-MAD (186 atoms): 5,226 s on 16 vCPUs (AMD EPYC).", "rev-vdW-DF2 search for a saddle and its ends in our DFT code, with the learned potential PET-MAD choosing the steps, 2 runs (186 atoms): 2,649 to 4,176 s each on 16 vCPUs (AMD EPYC, Intel Xeon).", "rev-vdW-DF2 relaxation of a slab in our DFT code (162 atoms): 446 s on 16 vCPUs (Intel Xeon).", "rev-vdW-DF2 single point on a slab in our DFT code, with a search for lower electronic states, 3 runs (162 to 186 atoms): 73 to 1,020 s each on 16 vCPUs (AMD EPYC, Intel Xeon).", "r²SCAN+rVV10 single point on a slab in our DFT code, with a search for lower electronic states, 2 runs (162 to 186 atoms): 229 to 2,384 s each on 16 vCPUs (AMD EPYC, Intel Xeon).", "optB88-vdW single point on a slab in our DFT code, with a search for lower electronic states, 2 runs (162 to 186 atoms): 88 to 113 s each on 16 vCPUs (AMD EPYC, Intel Xeon).", "RPBE single point on a slab in our DFT code, with a search for lower electronic states, 2 runs (162 to 186 atoms): 68 to 129 s each on 16 vCPUs (AMD EPYC).", "searches for saddles and their ends with a learned potential, and not DFT (186 atoms): 29 s on one shared H100.", "rev-vdW-DF2 force constants of an adsorbate by finite differences in our DFT code, 4 runs (186 atoms): 2,220 to 3,935 s each on 16 vCPUs (AMD EPYC, Intel Xeon)."]}